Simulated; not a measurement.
{"property": "capture of carriers at a defect's level", "host": "wurtzite AlN", "formula": "AlN", "space_group": "P6_3mc", "defect": "C on a site of N next to C on a site of N", "symbol": "C_N–C_N", "level": "(-1/-2)", "series": ["Capture at the levels of C_N–C_N in wurtzite AlN", "Capture at the (-1/-2) level of C_N in wurtzite AlN, alone and with a neighbouring defect"], "method": "Every value is calculated by DFT, and not measured, in our plane-wave PAW DFT code. Each is under its method's name: the screened hybrid HSE06; DD-r²SCAN, which is r²SCAN with a share of 1/ε∞ = 0.236 of unscreened exact exchange; the middle-range hybrid HISS; or plain r²SCAN, whose gap is too narrow. The cell has 160 sites, on r²SCAN's lattice, with one mean-value k-point and smooth cutoffs centred on 480 eV (HSE06 and HISS) and 510 eV (DD-r²SCAN and r²SCAN). Each charge's start came from a search of many sites, shapes and spins in r²SCAN and HSE06, on an earlier build. HSE06 relaxed those starts. To find two states that a downhill path joins, one charge's structure is then given the other charge and relaxed. Each method relaxed both states at those spins, and followed each along the line through the minima, with closed shells kept unpolarised. Lower electronic states were searched for at both minima's structures, and not at the other points. The points take a looser SCF tolerance than the default, which moved a test's energy by under 0.2 meV. Where the carrier leaves its orbital on the defect, the difference of the two curves is extended as a straight line. Levels have Kumagai and Oba's correction (Phys. Rev. B 89, 195205), and count from that method's own band edges. The ions beyond the cell are added, as a second vibration that a point charge displaces, to the relaxation energies, Huang–Rhys factors, light, barriers and cross-sections. Cross-sections follow Alkauskas, Yan and Van de Walle (Phys. Rev. B 90, 075202), on each method's anharmonic curves. All take HSE06's electron–phonon coupling with the bands within 26 meV of the edge, uncorrected for the cell's charge, and a point charge's Sommerfeld factor at HSE06's harmonic mean mass. That analysis is by our own code. There is no spin–orbit coupling, dispersion term, vibrational entropy or narrowing of the gap by vibrations.", "lab_check": {"result": "This kind missed most of the marks that were set before it was compared with measurements. Only its levels passed. The figures are HSE06's, mostly for Si, Ge and GaN, and no gate oxide or silicon nitride was checked.", "levels": "Passed in HSE06 and DD-r²SCAN, and missed in the other two. 55 of 57 were found, and missed by 0.13 eV on average (10% of the gap), and by up to 0.67. DD-r²SCAN's missed by 0.13, HISS's by 0.18 and r²SCAN's by 0.28. Differences within a host missed by 0.14 eV, which is 90% of their mean size, though those over 0.2 eV had the right sign in 93% of pairs. The only three in oxides (Ga₂O₃ and ZnO) were all about 0.4 eV too shallow (34 to 71% of their depth). HSE06's gaps of GaN and AlN are 8% too narrow, and the other hybrids' 5 to 16% too wide. Oxides' gaps may be further off.", "relaxation_energies": "Missed. 20 were too large by 0.17 eV on average (53% of the measured mean), as an offset and not a factor, and the other hybrids' were larger still. In GaN about 0.07 eV of that comes from how the measured ones are defined. Changes within a host were good to 28%, and those over 0.1 eV had the right sign in 96% of pairs. Ten phonon energies were 37% too low, largely as they leave out the ions beyond the cell.", "light": "Missed. All 16 energies were too low, by 0.45 eV on average (17%; DD-r²SCAN's missed by 12% and HISS's by 11%) and by up to 1.3 in ZnO, though changes over 0.2 eV within a host all had the right sign. Ten widths in GaN were within 11% on average, but their order was unreliable.", "cross_sections": "Missed badly. 30 of 44 got a value. The 16 that release under three times their relaxation energy were off by a median factor of 10, and by up to 10⁵. The other 14 were off by a median factor of about 6,000, and by up to 10¹⁰ or more, nearly all too low, as were all 7 at attractive centres.", "barriers": "Missed. The cross-sections' own had a value for only 11, which missed by 0.02 eV on average, or as much as their size. Of the 16 classical barriers on the curves, 8 were under 0.1 eV, and the rest were 0.12 to 2.3 eV. So a high barrier or a small cross-section here doesn't show that the real capture is slow."}, "known_error": "A random sample, of 69 levels of 25 defects, was repeated in HSE06 in a cell about twice as large, at one k-point. In gaps over 2 eV the levels moved by 0.3% of the gap on average, the relaxation energies by 1.5% of their mean and the barriers by 5% of theirs. In narrower gaps those were 1.3%, 7% and 27%, the last mostly in a few cases. Cross-sections typically moved under twofold, but at worst by over 10⁵ (in Ge). By the later, fuller set of those repeats, about one in nine distances between the minima, and one in seven Huang–Rhys factors, moved by 10% or more. Searching 26 crossings in all coordinates changed their barriers by about 20% of their mean, and lowered 5 by over 0.1 eV. In a small cell, VASP's HSE06 repeated 172 sums of the two relaxation energies to 0.3% of their mean in the wider gaps, and to 0.5% in the narrower. In one more it ended in another electronic state, and was 55% higher. A barrier that rests on an extended curve is rough. Searching 61 defects again, with three times the random moves, found a lower state at 7 of their 183 stable charges (4%).", "definitions": "Q is the mass-weighted distance along the straight line from the higher charge's minimum (x = 0) to the lower's (x = 1). A charge's relaxation energy is its energy at the other's structure above its own minimum. Its phonon energy is from the cell's curvature along Q about that minimum, and its Huang–Rhys factor counts the phonons in its relaxation. A barrier on the curves is the least classical energy at which the two states meet, with the carrier at its band's edge. Tunnelling or a crossing off the line can make a real activation energy far lower, and a repulsive centre's field adds to it. Marcus's is (released − λ)²/4λ, for the mean relaxation energy λ, where the two are within twofold. A capture is inverted if it releases more than the final charge's relaxation energy. Light's energies are vertical ones, between the level and that band's edge. They're given where they lie in the gap and both charges keep the carrier on the defect, and don't show that it glows. A width is at half height, for a Gaussian. It takes one vibration along the line for all those in the cell, and so is narrower than they would give wherever soft and stiff ones both take part. A cross-section is for direct capture by many phonons alone, into one final structure, and is the coefficient over √(3kT/m), with the density-of-states mass. It leaves out capture through excited or hydrogen-like states, other vibrations, Auger capture and light, so a real one can be far larger. The carrier is taken to be in its band, though many oxides trap holes by themselves. A host's atom between the sites, with an empty site beside it, has sometimes just swung aside by about 1 Å, with its bonds whole. A small v is a vacancy.", "notes_with_values_in_HSE06_unless_they_name_another_method": ["Some of these results are doubtful; see the notes after them."], "band_gap_eV": {"HSE06": 5.59, "DD-r²SCAN": 6.65, "HISS": 6.62, "r²SCAN": 4.91}, "level_above_valence_band_eV": {"HSE06": 2.74, "DD-r²SCAN": 3.27, "HISS": 3.18, "r²SCAN": 2.29}, "distance_between_the_minima_u½Å": {"HSE06": 1.33, "DD-r²SCAN": 1.32, "HISS": 1.32, "r²SCAN": 1.28}, "longest_move_of_an_atom_Å": {"HSE06": 0.14, "DD-r²SCAN": 0.14, "HISS": 0.15, "r²SCAN": 0.14}, "part_of_each_relaxation_energy_from_ions_beyond_the_cell_eV": 0.2, "states": [{"charge": -1, "net_spin_μB": 1, "structure_in_HSE06": "One C lies on a 4-fold site of N, with 4 Al at 1.91 to 1.97 Å. One C lies on a 4-fold site of N, with 4 Al at 1.91 to 1.96 Å. Those two atoms are 2.99 Å apart.", "relaxation_energy_eV": {"HSE06": 0.7, "DD-r²SCAN": 0.74, "HISS": 0.76, "r²SCAN": 0.67}, "phonon_energy_meV": {"HSE06": 49, "DD-r²SCAN": 51, "HISS": 52, "r²SCAN": 49}, "Huang_Rhys_factor": {"HSE06": 12.0, "DD-r²SCAN": 12.0, "HISS": 13.0, "r²SCAN": 11.0}}, {"charge": -2, "net_spin_μB": 0, "structure_in_HSE06": "One C lies on a 4-fold site of N, with 4 Al at 1.87 to 1.93 Å. One C lies on a 4-fold site of N, with 4 Al at 1.88 to 1.91 Å. Those two atoms are 3.16 Å apart.", "relaxation_energy_eV": {"HSE06": 0.75, "DD-r²SCAN": 0.78, "HISS": 0.8, "r²SCAN": 0.72}, "phonon_energy_meV": {"HSE06": 51, "DD-r²SCAN": 53, "HISS": 54, "r²SCAN": 52}, "Huang_Rhys_factor": {"HSE06": 12.0, "DD-r²SCAN": 13.0, "HISS": 13.0, "r²SCAN": 12.0}}], "electron_capture": {"reaction": "C_N–C_N(-1) + e⁻ → C_N–C_N(-2)", "centre": "repulsive", "energy_released_eV": {"HSE06": 2.85, "DD-r²SCAN": 3.38, "HISS": 3.44, "r²SCAN": 2.61}, "Marcus's_barrier_eV": {"HSE06": 1.56, "DD-r²SCAN": 2.26, "HISS": 2.29, "r²SCAN": 1.33}, "emitted_light_eV": {"HSE06": 2.11, "DD-r²SCAN": 2.6, "HISS": 2.64, "r²SCAN": 1.9}, "its_width_at_0_K_eV": {"HSE06": 0.53, "DD-r²SCAN": 0.55, "HISS": 0.55, "r²SCAN": 0.53}, "absorbed_light_that_frees_the_carrier_eV": {"HSE06": 3.56, "DD-r²SCAN": 4.11, "HISS": 4.2, "r²SCAN": 3.28}, "doubts_on_the_cross_section": "In HSE06 the capture releases over three times its relaxation energy, where one vibration gives far too little, and other routes usually take over.", "direct_multiphonon_cross_section_at_300_K_cm²": {"HSE06": "under 1e-24", "DD-r²SCAN": "under 1e-24", "HISS": "under 1e-24", "r²SCAN": "under 1e-24"}, "in_HSE06": {"coupling_eV_per_u½Å": 0.0076, "coupling_taken_at": "C_N–C_N(-2)", "Sommerfeld_factor_at_300_K": 0.0077}}, "hole_capture": {"reaction": "C_N–C_N(-2) + h⁺ → C_N–C_N(-1)", "centre": "attractive", "energy_released_eV": {"HSE06": 2.74, "DD-r²SCAN": 3.27, "HISS": 3.18, "r²SCAN": 2.29}, "barrier_rests_on_an_extended_curve_in": "HSE06, DD-r²SCAN, HISS and r²SCAN", "barrier_on_the_curves_eV": {"DD-r²SCAN": "over 2.5"}, "Marcus's_barrier_eV": {"HSE06": 1.4, "DD-r²SCAN": 2.08, "HISS": 1.85, "r²SCAN": 0.92}, "emitted_light_eV": {"HSE06": 2.04, "DD-r²SCAN": 2.53, "HISS": 2.42, "r²SCAN": 1.62}, "its_width_at_0_K_eV": {"HSE06": 0.5, "DD-r²SCAN": 0.52, "HISS": 0.53, "r²SCAN": 0.49}, "absorbed_light_that_frees_the_carrier_eV": {"HSE06": 3.49, "DD-r²SCAN": 4.05, "HISS": 3.97, "r²SCAN": 3.01}, "doubts_on_the_cross_section": "In HSE06 the capture releases over three times its relaxation energy, where one vibration gives far too little, and other routes usually take over. An attractive centre often captures much faster through its hydrogen-like states.", "direct_multiphonon_cross_section_at_300_K_cm²": {"HSE06": 8.7e-23, "DD-r²SCAN": "under 1e-24", "HISS": "under 1e-24", "r²SCAN": 5.1e-20}, "in_HSE06": {"coupling_eV_per_u½Å": 0.046, "coupling_taken_at": "C_N–C_N(-1)", "Sommerfeld_factor_at_300_K": 32.0, "coefficient_at_300_K_cm³_per_s": 8e-16, "cross_section_cm²": {"150 K": 5.4e-23, "450 K": 3.3e-22}, "its_activation_energy_near_300_K_eV": 0.06}}, "agreement_between_methods": {"the_level_lies": {"in the gap's lower half": "HSE06, DD-r²SCAN, HISS and r²SCAN"}, "the_lower_barrier_on_the_curves_is": {"the electron's": "HSE06, DD-r²SCAN, HISS and r²SCAN"}, "the_electron's_capture_is": {"inverted": "HSE06, DD-r²SCAN, HISS and r²SCAN"}, "the_hole's_capture_is": {"inverted": "HSE06, DD-r²SCAN, HISS and r²SCAN"}, "range_of_λ_among_the_hybrids_as_percent_of_its_mean": 7}, "atoms_in_HSE06": {"orbital_that_takes_the_carrier": "By Löwdin's projections at x = 0.5 and one k-point, which can make like atoms differ, it has 34% on C1 (mostly p) and 33% on C2 (mostly p), and 2% on the half of the atoms that is furthest from the defect.", "bonds_and_near_distances_that_change_most_Å_from_-1_to_-2": ["C1–C2 2.99 → 3.16", "Al7–C2 1.964 → 1.889", "Al6–N2 1.894 → 1.949", "Al6–N1 1.894 → 1.949", "Al5–C1 1.924 → 1.872", "Al4–C1 1.924 → 1.871", "Al8–N3 1.930 → 1.965"], "columns": "atom | place at x = 0, in Å from the defect's middle | move to x = 1, in Å | moments at x = 0 and 1, in μB | Bader charges likewise", "nearest_atoms": ["C1 | 0.00 0.88 1.21 | 0.00 0.06 0.07 | 0.32 0.00 | -2.72 -3.07", "C2 | 0.00 -0.88 -1.21 | 0.00 -0.01 -0.08 | 0.30 0.00 | -2.74 -3.06", "Al1 | 1.58 -1.80 -0.65 | -0.04 0.01 -0.03 | 0.02 0.00 | 2.46 2.45", "Al2 | -1.58 -1.80 -0.65 | 0.04 0.01 -0.03 | 0.02 0.00 | 2.45 2.45", "Al3 | 0.00 -0.95 1.77 | 0.00 0.05 -0.03 | 0.02 0.00 | 2.46 2.45", "Al4 | -1.59 1.80 1.77 | 0.03 0.02 0.04 | 0.04 0.00 | 2.45 2.45", "Al5 | 1.59 1.80 1.77 | -0.03 0.02 0.04 | 0.04 0.00 | 2.45 2.45", "Al6 | 0.00 1.00 -0.75 | 0.00 -0.10 0.10 | 0.07 0.00 | 2.41 2.42", "Al7 | 0.00 -0.85 -3.17 | 0.00 -0.04 -0.01 | 0.06 0.00 | 2.45 2.45", "Al8 | 0.00 0.89 4.22 | 0.00 0.01 -0.05 | 0.01 0.00 | 2.48 2.48", "N1 | 1.59 1.86 -1.32 | -0.01 -0.02 0.02 | 0.00 0.00 | -2.49 -2.49", "N2 | -1.59 1.86 -1.32 | 0.01 -0.02 0.02 | 0.00 0.00 | -2.49 -2.49", "N3 | 0.00 0.91 6.15 | 0.00 0.00 -0.01 | 0.00 0.00 | -2.48 -2.48"]}, "curves_in_HSE06": {"columns": "x | Q in u½Å | the cell's energy in eV above its own minimum, of C_N–C_N(-1) | of C_N–C_N(-2). Brackets mark a point that the curve leaves out, as one charge's electrons are changing their state there or before it, and a dash one that wasn't obtained.", "points": ["-2.27 | -3.02 | 2.595 | 5.581", "-1.66 | -2.21 | 1.398 | 3.759", "-1.09 | -1.44 | 0.599 | 2.338", "-0.52 | -0.70 | 0.140 | 1.262", "0.00 | 0.00 | 0.000 | 0.548", "0.25 | 0.33 | 0.031 | 0.310", "0.50 | 0.67 | 0.126 | 0.138", "0.75 | 1.00 | 0.283 | 0.035", "1.00 | 1.33 | 0.502 | 0.000", "1.50 | 2.00 | 1.125 | 0.142", "2.03 | 2.70 | (2.018) | 0.604", "2.56 | 3.41 | (3.004) | 1.405", "3.12 | 4.15 | – | 2.606"]}, "host_crystal": {"primitive_cell_Å": ["3.1071 0.0000 0.0000", "-1.5536 2.6908 0.0000", "0.0000 0.0000 4.9789"], "supercell_matrix": [[-4, 0, 0], [1, -2, 2], [2, 5, 0]], "nearest_image_Å": 12.4, "means_over_directions_in_r²SCAN": {"optical_permittivity": 4.24, "static_permittivity": 8.23, "mean_longitudinal_optical_phonon_meV": 113}, "masses_of_one_band_and_valley_in_HSE06": {"electron": {"density_of_states": 0.3, "harmonic_mean": 0.3}, "hole": {"density_of_states": 1.6, "harmonic_mean": 0.64}}}, "notes_on_the_results": {"notes_with_values_in_HSE06_unless_they_name_another_method": ["In the search for starts this pair at -2 lay above its separated parts at every Fermi level, so there it isn't bound, and would last only while they can't move."]}, "run_times": ["HSE06 relaxation and search for lower electronic states in our DFT code, 3 runs (160 atoms): 16 to 24 s each on one H100.", "HSE06 in our DFT code: both charges' relaxations, the points of both curves, and the searches for lower electronic states (160 atoms): 163 s on one H100.", "HSE06 relaxation of the perfect supercell, and band edges in the primitive cell, in our DFT code (160 atoms): 16 s on one H200.", "HSE06 electron–phonon couplings with the band edges in our DFT code (160 atoms): 76 s on one H100.", "DD-r²SCAN in our DFT code: both charges' relaxations, the points of both curves, and the searches for lower electronic states (160 atoms): 142 s on one H100.", "DD-r²SCAN relaxation of the perfect supercell, and band edges in the primitive cell, in our DFT code (160 atoms): 17 s on one H200.", "HISS in our DFT code: both charges' relaxations, the points of both curves, and the searches for lower electronic states (160 atoms): 212 s on one H100.", "HISS relaxation of the perfect supercell, and band edges in the primitive cell, in our DFT code (160 atoms): 34 s on one H200.", "r²SCAN in our DFT code: both charges' relaxations, the points of both curves, and the searches for lower electronic states (160 atoms): 391 s on 32 vCPUs (Intel Xeon 6975P-C).", "r²SCAN relaxation of the perfect supercell, and band edges in the primitive cell, in our DFT code (160 atoms): 12 s on one H200."]}